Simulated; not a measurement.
{"fragment": "CCHCCO", "formula": "C4HO", "face": "Ru(10-11)", "about": "Part of a network of reactions for the thermal atomic layer deposition of Ru on itself. The slab was cut from the crystal at rev-vdW-DF2's lattice (a = 2.711, c = 4.276 Å), and is 6.5 Å thick, with its lowest 50% of atoms held. In rev-vdW-DF2 its surface energy is 10% above that of the lowest face that was tried, (0001). In rev-vdW-DF2's tests of this slab with Cl, CO and an adatom, a finer k-mesh than the energies' moved an energy of adsorption by up to 0.02 eV (1.0%), a wider cell (where the site was the same) by 0.008 eV (0.4%), and more held layers by 0.09 eV (4.8%), where the percentages are of those energies' mean size.", "method": "Plane-wave PAW DFT. rev-vdW-DF2 made the structures and vibrations, from starts that learned potentials proposed, and r²SCAN+rVV10, optB88-vdW and RPBE are single points on those structures. optB88-vdW is close kin to rev-vdW-DF2, so their agreement shows little, and RPBE has no dispersion, so it binds large fragments too weakly. A star marks what is adsorbed. Each fragment is alone in its cell on a clean face, where a film that grows is crowded and rough. Energies are electronic, with no zero-point energy unless they say so. The slab is Ru56, with its lowest 28 atoms held, in a cell of 0.93 nm² by 22.5 Å, with a dipole correction. Its k-mesh is 2×2 shifted for structures and 3×3 for energies, which are extrapolated from a Gaussian smearing of 0.2 eV. Each energy had a search for lower electronic states. rev-vdW-DF2's also tested for a magnet, and the other methods have spin only where it found one. Free molecules and solids were relaxed in rev-vdW-DF2 too, in cells and meshes of their own, and each method has one cutoff for them and the slab. Atoms count as bonded within 1.22 times the sum of their covalent radii plus 0.1 Å, and hollows of different stacking aren't told apart. Wavenumbers are with the slab held still, so by the reduced mass the stretch of a bond to one of its atoms is too low, by up to about half where that atom is much the lighter.", "search": "The learned potential PET-MAD relaxed 112 starts, which were made by docking it at random sites. It then tried 96 changes to the lowest. Another learned potential relaxed 144 more starts. DFT relaxed 5 of the proposed structures.", "known_errors": ["Against 9 binding energies of H, O and small molecules on Ru, Rh and Ir, derived from measurements, the mean absolute error was 0.33 eV (29% of the mean size) in rev-vdW-DF2, 0.49 (43%) in r²SCAN+rVV10, 0.33 (29%) in optB88-vdW and 0.29 (25%) in RPBE. In rev-vdW-DF2, all of them were too strong. RPBE's error is mostly that of NH₃ and two alkanes, which it binds too weakly or not at all. In rev-vdW-DF2, 7 differences between them of over 0.2 eV (0.61 on average) were 25% off, and 100% had the right sign. So rev-vdW-DF2 missed our pass mark (0.2 eV and 25%, with differences under 50% off and 85% right in sign). Trends between faces are barely tested. No measured case had a halogen, a precursor or a large ligand, or was on Mo or a compound.", "A random 75 early fragments were searched again, about three times as hard and from another seed. In rev-vdW-DF2 that found a state over 0.1 eV lower (3% of a mean formation energy) in 6 of them, by at most 0.8 eV. The larger ones among them had had about 50 to 65 starts on PET-MAD, where later ones have 112."], "first_starts_that_became_something_else_on_PET-MAD": {"CCCCO* + H*": 2, "CHCC(C)O*": 1, "CCHCC* + O*": 1}, "formation_energy_eV": {"reaction": "4 CH4(g) + H2O(g) → CCHCCO* + 8.5 H2(g)", "rev-vdW-DF2": 4.15, "r²SCAN+rVV10": 4.7, "optB88-vdW": 4.26, "RPBE": 5.62, "range": "1.47 eV, 31% of their mean size (0.55 eV without RPBE)", "signs": "agree"}, "in_rev-vdW-DF2": {"bonded": "C to 4 Ru; C to 1 Ru (×2); C to 2 Ru", "bonds_to_the_slab_Å": {"C1–Ru(s)": [2.09, 2.11, 2.17, 2.28], "C2–Ru(s)": [2.23], "C4–Ru(s)": [2.08, 2.18], "C5–Ru(s)": [2.08]}, "own_bonds_Å": {"C1–C2": 1.45, "C2–H3": 1.1, "C2–C4": 1.44, "C4–C5": 1.45, "C5–O6": 1.21}, "bader_charge_e": -1.04, "bader_charges_e": {"C1": -0.56, "C2": -0.04, "H3": 0.07, "C4": -0.27, "C5": 0.79, "O6": -1.03}, "work_function_eV": {"clean": 5.2, "with_it": 5.45}, "d_band_centre_of_the_bonded_atoms_when_clean_eV": -1.38, "largest_move_of_a_slab_atom_Å": 0.12, "wavenumbers_cm-1": "67 156 192 267 313 379 414 428 495 523 647 833 890 1111 1166 1263 1696 3008", "poses_and_their_eV_above_it_on_the_structures_mesh": [["C to 4 Ru; C to 1 Ru (×2); C to 2 Ru", 0.0], ["C to 3 Ru; C to 1 Ru; C to 2 Ru (×2); O to 1 Ru", 0.18], ["C to 4 Ru; C to 1 Ru (×2); C to 2 Ru", 0.21], ["C to 4 Ru; C to 1 Ru; C to 2 Ru (×2); O to 1 Ru", 0.25]], "structure_Å": "C1 0.00 0.00 0.89; C2 0.79 0.77 1.83; H3 0.33 1.39 2.62; C4 2.19 0.89 1.55; C5 3.09 1.94 1.96; O6 3.64 2.32 2.97; Ru(s) 1.13 1.44 -0.27; Ru(s) 1.14 -1.31 -0.26; Ru(s) -1.47 -1.28 0.08; Ru(s) -1.52 1.44 0.01; Ru(s) 3.39 0.05 0.07; Ru(s) 3.42 2.83 0.11"}, "run_times": ["a search for a fragment's poses with the learned potential PET-MAD (62 atoms): 445 s on 16 vCPUs (AMD EPYC).", "relaxations with a learned potential, and not DFT (62 atoms): 17 s on one shared H100.", "rev-vdW-DF2 relaxation of a slab, 6 runs (56 to 62 atoms): 27 to 221 s each on 16 vCPUs (AMD EPYC, Intel Xeon).", "rev-vdW-DF2 single point on a slab, with a search for lower electronic states, 3 runs (56 to 62 atoms): 19 to 305 s each on 16 vCPUs (AMD EPYC).", "r²SCAN+rVV10 single point on a slab, with a search for lower electronic states, 2 runs (56 to 62 atoms): 134 to 251 s each on 16 vCPUs (AMD EPYC, Intel Xeon).", "optB88-vdW single point on a slab, with a search for lower electronic states, 2 runs (56 to 62 atoms): 45 to 46 s each on 16 vCPUs (AMD EPYC).", "RPBE single point on a slab, with a search for lower electronic states, 2 runs (56 to 62 atoms): 34 to 65 s each on 16 vCPUs (AMD EPYC, Intel Xeon).", "rev-vdW-DF2 force constants of an adsorbate by finite differences in the DFT code (62 atoms): 360 s on 16 vCPUs (AMD EPYC)."]}